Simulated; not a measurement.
{"formula": "BaSn6Te8", "space_group": "P-3", "property": "orbital make-up of the electronic states", "method": {"name": "r²SCAN+rVV10, with Löwdin's projections of the states", "program": "our DFT code", "known_error": "In our tests on 61 crystals, our DFT code and VASP agreed within 0.05 eV on a centre and 1 point on a share nine times in ten, but another choice of orbitals often changes a share by 10 to 60% of itself, and typically moves a centre by 0.1 eV, or by 0.3 for an early metal's d and 0.7 for a metal's p."}, "notes": ["Our DFT code projects the states on free atoms' orbitals, made orthogonal by Löwdin's method, and our own script averages over energy, so counts and shares are approximate.", "A shell's centre is the mean energy of the middle 80% of its filled states, over all its element's atoms, and its marks are the means around their 10% and 90% points. Its count includes its share of the bonds, so a formally empty shell has one too.", "Energies are from the Fermi level, and states are counted down to −17 eV. A shell may have gaps between its marks, so its centre is a mean and needn't be a level. Weight in a distant band can pull a mark far out, and the centre too.", "Densities of states are of both spins, and are converged to about 5%, except beside narrow peaks and in dips. Those at the Fermi level are averaged over about 0.1 eV, so beside a steep edge they take in its tail.", "The rest of the states lies in shells that aren't named, such as most elements' outer s, or in no orbital, as between the atoms. Most metals' empty p shells aren't projected on, so their neighbours' counts and shares take in part of that weight.", "The empty d shell of Ba is projected on for the shares, and not for the counts.", "The d shell of Ba is wide enough to take in part of the neighbours' states, so its weight at the Fermi level can be too high.", "These states are calculated without spin–orbit coupling, which would split Ba 5p, Sn 5p and Te 5p."], "structure": {"cell": {"a": 11.253, "c": 4.619}, "sites": [["Ba", "1a", 0, 0, 0], ["Sn", "6g", 0.1355, 0.4688, 0.2186], ["Te", "2d", "1/3", "2/3", 0.7429], ["Te", "6g", 0.0306, 0.7194, 0.2664]], "relaxed_in": "r²SCAN+rVV10", "starting_structure": "a calculated one from the Alexandria database"}, "values": {"filled_shells": {"Ba 5p": {"electrons_per_atom": 6.0, "centre_eV": -14.17, "lower_mark_eV": -14.3, "upper_mark_eV": -13.9}, "Sn 5s": {"electrons_per_atom": 1.8, "centre_eV": -6.26, "lower_mark_eV": -9.8, "upper_mark_eV": -1.1}, "Sn 5p": {"electrons_per_atom": 2.0, "centre_eV": null, "lower_mark_eV": null, "upper_mark_eV": -1.4}, "Te 5s": {"electrons_per_atom": 1.8, "centre_eV": -11.17, "lower_mark_eV": -12.1, "upper_mark_eV": -7.6}, "Te 5p": {"electrons_per_atom": 4.4, "centre_eV": -2.53, "lower_mark_eV": -5.6, "upper_mark_eV": -0.9}}, "states_at_the_fermi_level_per_eV_per_atom": 0.47, "mean_states_per_eV_per_atom_in_ranges_from_the_fermi_level": {"−1.5 to 0 eV": 0.52, "−0.3 to 0 eV": 0.43, "0 to 0.3 eV": 0.36, "0 to 1.5 eV": 0.19}, "shares_at_the_fermi_level_percent": {"Te 5p": 60, "Sn 5s": 23, "Sn 5p": 8, "Ba 5d": 4, "Te 5s": 2, "the rest": 3}, "states_at_the_fermi_level_per_eV_per_atom_of_its_element": {"Ba 5d": 0.31, "Sn 5s": 0.27, "Sn 5p": 0.095, "Te 5s": 0.014, "Te 5p": 0.53}}, "ground_state": {"method": "r²SCAN+rVV10", "program": "our DFT code", "energy_above_hull_meV_per_atom": 101, "magnetic_order": "none"}, "notes_on_the_results": {"notes": ["Part of Sn 5p lies far down, among the s bands, which pull its lower mark down to −11.0 eV, and can pull its centre too, which comes out at −3.96 eV, so neither is given as a value.", "Within 1.5 eV of the Fermi level the density of states, per eV and atom and averaged over about 0.1 eV, is highest (0.88) at the lower end of that range. Within 1.5 eV of the Fermi level it is lowest (0.037) at +0.65 eV."]}, "run_times": {"this_property": ["Our DFT code, r²SCAN+rVV10 single point with density of states, 2 runs (15 atoms, 128 k-points, 686-point k-mesh for the density of states): 39 s to 1.9 min each on 16 vCPUs.", "Of these, the runs added for the analysis of the shells (methods run: r²SCAN+rVV10) used 30 vCPU-minutes.", "Of these, the runs added for the analysis of the Fermi level (methods run: r²SCAN+rVV10) used 10 vCPU-minutes.", "A calculation may also rest on runs that weren't added for it."]}}